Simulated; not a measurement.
{"formula": "RbZnO", "space_group": "Immm", "property": "band gap under pressure", "method": {"name": "r²SCAN+rVV10, from cells of slightly less and more volume with the shape and atoms relaxed, at 0 K", "program": "dft", "known_error": "In our tests of r²SCAN on nine mostly stiff crystals without moments, the gap's dE/d ln V was on average 1.0 eV from the measured one and its dE/dP 7 meV per GPa, though a soft crystal's error per GPa can be many times that."}, "notes": ["The remaining notes are on the crystal's structure and ground state.", "The gap of an oxide of Zn, Cd, In or tetravalent Sn in r²SCAN+rVV10 is often half the real one."], "caution": "Some of these results are doubtful; see the notes after them.", "structure": {"cell": {"a": 4.966, "b": 5.357, "c": 10.984}, "sites": [["Rb", "4i", 0, 0, 0.2893], ["Zn", "4e", 0.2361, 0, 0], ["O", "4j", 0.5, 0, 0.1304]], "relaxed_in": "r²SCAN+rVV10", "starting_structure": "a calculated one from the Open Quantum Materials Database"}, "values": {"gap_slope_with_pressure_meV_per_GPa": -17.1, "gap_slope_with_log_volume_eV": 0.52, "least_direct_gap_slope_with_log_volume_eV": 0.5, "hydrostatic_bulk_modulus_GPa": 30.2}, "ground_state": {"method": "r²SCAN+rVV10", "program": "dft", "energy_above_hull_meV_per_atom": 53, "band_gap_eV": 1.2, "magnetic_order": "none"}, "notes_on_the_results": {"notes": ["With 2% less and more volume (steps of 0.02 in ln V), and the shape and atoms relaxed, the pressure changes by +0.63 and −0.58 GPa, which is a bulk modulus of 30.2 GPa. Each 1% of volume changes a by 0.19%, b by 0.40% and c by 0.41%.", "The r²SCAN+rVV10 gap changes by −10 meV when squeezed and by +10 meV when stretched, so dE/d ln V is 0.52 eV and dE/dP is −17.1 meV per GPa.", "The gap stays direct, so the least direct gap has nearly the same slope.", "A slope of under 1 eV in the volume is within the method's error, so even its sign is unsure.", "The remaining notes are on the crystal's structure and ground state.", "The crystal's relaxation began in space group C2/m with 6 atoms in the primitive cell, and ended within 0.03 Å of the higher symmetry of space group Immm."]}, "run_times": {"this_property": ["r²SCAN+rVV10 relaxation in a fixed cell, 9 runs (6 atoms, 240 k-points): from 4 s (1 step) to 16 s (5 steps) on 16 vCPUs, summing to 92 s.", "r²SCAN+rVV10 single point with band energies, 3 runs (6 atoms, 60 k-points, bands at 44 k-points): 12 to 13 s each on 4 vCPUs (Intel Xeon), summing to 38 s.", "Together these used 27 vCPU-minutes."]}}